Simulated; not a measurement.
{"formula": "SrO3", "space_group": "Aea2", "property": "point defect", "of": {"defect": "N on O's site", "site": ["O", "4a", 0, 0, 0.4729]}, "method": {"name": "r²SCAN supercell at one k-point, searched from several starting structures in PBEsol, corrected for its size, and set against HSE06's band edges", "program": "VASP 6.6.1, with our DFT code for the band edges and the permittivity, and pydefect 0.10.1 for the correction", "known_error": "Twenty-four acceptors' levels were 0.26 eV from measured ones on average, and mostly too deep; formation energies were 0.5 eV off for Schottky and Frenkel pairs, nearly all in halides, and a like calculation of neutral oxygen vacancies was 0.8 eV off."}, "notes": ["The remaining notes are on the crystal's structure and ground state.", "The gap in r²SCAN is typically 20 to 30% too narrow, by our tests."], "caution": "Some of these results are doubtful; see the notes after them.", "structure": {"cell": {"a": 5.862, "b": 6.533, "c": 5.952}, "sites": [["Sr", "4a", 0, 0, 0], ["O", "4a", 0, 0, 0.4729], ["O", "8b", 0.1199, 0.1432, 0.6168]], "relaxed_in": "r²SCAN", "starting_structure": "a calculated one, made by putting other elements into a structure from the Materials Project or the Crystallography Open Database and relaxing it with the learned potential PET-OMat"}, "values": {"host_band_gap_eV": 4.48, "stable_charges": [1, 0, -1], "transition_levels": [{"charges": "+1/0", "above_valence_band_eV": 1.21, "below_conduction_band_eV": 3.27}, {"charges": "0/-1", "above_valence_band_eV": 3.06, "below_conduction_band_eV": 1.43}], "formation_energy_with_fermi_level_at_valence_band_top_eV": {"+1": 0.91, "0": 2.12, "-1": 5.18}, "formation_energy_with_fermi_level_in_mid_gap_eV": 2.12, "growth_for_these_energies": {"chemical_potentials_from_elements_at_0_K_eV": {"N": -2.12, "O": 0.0}, "in_equilibrium_with": ["the phases into which the crystal would decompose, in its place", "solid SrO₂ from OQMD", "solid Sr(NO₃)₂ from the Materials Project"]}, "unpaired_electrons": {"+1": 0, "0": 1, "-1": 0}, "capture_of_a_carrier": {"charge_before": -1, "captures": "hole", "zero_phonon_line_eV": 3.06, "relaxation_energy_eV": 1.34, "mean_phonon_energy_meV": 77, "huang_rhys_factor": 17.5, "classical_barrier_to_nonradiative_capture_eV": 0.55, "emission_peak_if_radiative_eV": 1.71, "emission_width_at_300_K_eV": 0.79}}, "ground_state": {"method": "r²SCAN", "program": "our DFT code", "energy_above_hull_meV_per_atom": 71, "magnetic_order": "none"}, "notes_on_the_results": {"notes": ["Charges from +1 to −1 were calculated, in a supercell of 64 atoms whose images lie 10.6 Å apart. There, at one mean-value k-point, away from Γ, VASP relaxed ten defect structures with PBEsol, and then, with r²SCAN, the best at each charge that the defect held. A relaxation stops, often at its first step in the second functional, once it is predicted to gain under 4 meV more in the first or 8 meV in the second, and that gain is counted. One that runs out of steps may have up to 50 meV left. The size correction (after Kumagai and Oba) uses a static permittivity of 6.2 to 13.3 by axis. Of two sites it is on the one that is lowest at a charge of −1, by 1.72 eV in PBEsol. Its other charges were started only there, and on another site its levels may differ.", "Aligned by the mean electrostatic potential, HSE06's valence-band top lies 0.91 eV below r²SCAN's, and its conduction-band bottom 0.73 eV above r²SCAN's, whose gap is 2.84 eV with the supercell's settings. Unless it is said below, a deep level stays put while those edges move, so its depth changes by that edge's shift.", "At a charge of −1, it has 2 O at 1.47 Å, where O had 2 O at 1.45 Å. At a charge of 0, with one unpaired electron and 61% of the atoms' spin on one N, it has 2 O at 1.37 Å, where O had 2 O at 1.45 Å. At a charge of +1, it has 2 O at 1.28 Å, where O had 2 O at 1.45 Å.", "By these energies the crystal can't form from O₂ at 1000 K and 1 bar (−1.10 eV for O), so, of the growths that its competing phases allow, the one that needs the least of that gas is taken, whether or not it is the best. These energies put the crystal 64 meV per atom above its competing phases of other formulas, so it is taken as level with them, which narrows the chemical potentials' range or fixes them.", "At a charge of −1 the defect can capture a hole from the valence-band top, which frees 3.06 eV. The atoms then move, by 3.7 amu^½ Å in mass-weighted distance, and give 1.34 eV to phonons, so the emission peaks at 1.71 eV. Of that relaxation, 0.46 eV is the correction for the cell's size, mostly for the ions' polarisation beyond it. The motion and its forces are only those within the cell. By the forces that set off that motion, the phonons' mean energy is 77 meV, and so the Huang–Rhys factor is 18. That makes the band 0.75 eV wide at half its height in the cold, and 0.79 eV at 300 K. The two states' parabolas cross 0.55 eV up, which is the classical barrier to capture without light. Any error in HSE06's gap passes into these energies. Stiff modes rule the phonons' mean energy, so the Huang–Rhys factor is a lower bound. The hole is taken from its band's edge, though by this method it first traps itself in this crystal, by 0.87 eV, which would lower the zero-phonon line by as much. In our tests in GaN, this method's emission peaks were 0.15 to 0.9 eV too low.", "No growth is in equilibrium with so unstable a crystal. Its own atoms' chemical potentials are on average 0.06 eV higher than those that are used, and one element's may be many times that, which would shift the formation energies, but not the levels.", "By this method, the last electron at a charge of −1 is bound hardly more deeply, if at all, than one that traps itself in the perfect crystal, which gains perhaps 2.15 eV with its self-interaction avoided. So it may belong or pass to the host, and that charge may not be stable. Only the nearest neighbours are listed, so longer bonds may be left out. HSE06 often makes so wide a gap too narrow, by a few tenths of an eV or, in the widest, by over 2 eV, so levels may lie further from one edge or both than is given, and one just inside the true gap may be missed. The edges' error also passes into the formation energies of charged states, and of those with a shallow or localised carrier."]}, "run_times": {"this_property": ["Our DFT code, r²SCAN single point (8 atoms, 96 k-points): 3 s on 4 vCPUs (AMD EPYC 9R45).", "Our DFT code, HSE06 single point (8 atoms, 108 k-points): 20 s on 16 vCPUs (AMD EPYC).", "Our DFT code, r²SCAN single point with band energies (8 atoms, 245 k-points, bands at 4 k-points): 8 s on 4 vCPUs (Intel Xeon 6975P-C).", "Our DFT code, r²SCAN DFPT Γ-point phonons, permittivity and Born charges with their ground state (8 atoms, 128 k-points, further k-points of its own for the field's response): 54 s on 4 vCPUs (Intel Xeon 6975P-C).", "pydefect, finite-size charge corrections, 10 runs: 2 s each on 4 vCPUs, summing to 20 s.", "Its runs, timed or not, include those on the perfect crystal, and any on an element, but not those behind its hull of competing phases."]}}